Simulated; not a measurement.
{"material": "amorphous Hf₅₃Lu₄₇ oxide", "nominal_atomic_percent": {"Hf": 19.17, "Lu": 17.0, "O": 63.83}, "how_its_cells_were_made": "The learned potential PET-MAD-S 1.6 cooled 6 melts of about 100 atoms (starting temperature 4300 to 4500 K) at 95 to 99 K/ps, with its pressure corrected to DFT's, to 45% of their starting temperature, and then to 300 K in a few ps. VASP, in r²SCAN+rVV10 without spin, then relaxed each glass's atoms and volume at 0 K. Springs kept the hot anions from pairing. So fast a quench leaves more disorder than a real glass has, and the composition may really crystallise or unmix.", "cell": "Number 6 of 6. One cell's values scatter about the glass's.", "atoms_in_the_cell": {"Hf": 19, "Lu": 18, "O": 65}, "structure": {"method": "A learned potential's quench, last relaxed in r²SCAN+rVV10 by our DFT code.", "cubic_cell_side_angstrom": 11.137, "positions_angstrom": {"Hf": [[3.4, 3.35, 0.25], [5.45, 9.67, 9.09], [3.89, 8.62, 0.88], [11.09, 8.41, 0.88], [0.25, 4.22, 10.31], [10.89, 11.05, 6.76], [1.61, 0.43, 0.92], [6.83, 10.71, 0.56], [7.39, 5.5, 4.4], [8.34, 1.01, 8.39], [7.35, 2.23, 2.8], [6.85, 0.53, 5.75], [10.39, 7.59, 4.09], [1.8, 9.5, 3.79], [9.11, 2.98, 5.5], [10.0, 9.63, 9.6], [0.97, 3.47, 6.52], [11.03, 7.09, 7.93], [3.15, 0.3, 6.15]], "Lu": [[9.91, 1.4, 0.02], [4.37, 3.12, 5.39], [7.33, 4.15, 10.7], [5.37, 1.99, 8.56], [5.03, 8.47, 6.16], [1.75, 1.51, 9.0], [9.5, 4.9, 1.9], [9.76, 11.0, 3.08], [7.03, 8.73, 3.28], [1.49, 2.91, 3.23], [4.43, 0.51, 2.8], [8.3, 8.55, 6.53], [2.33, 6.31, 5.9], [7.79, 7.29, 10.17], [6.21, 5.53, 7.28], [2.17, 9.26, 8.8], [1.93, 5.91, 1.65], [5.28, 5.13, 2.14]], "O": [[10.13, 7.35, 6.07], [4.03, 9.88, 7.56], [9.01, 9.01, 4.34], [0.45, 4.2, 1.82], [2.5, 2.16, 6.9], [4.35, 6.51, 6.37], [0.49, 1.04, 2.55], [1.47, 7.56, 4.28], [6.63, 0.04, 7.93], [5.91, 1.51, 4.18], [1.81, 7.57, 7.54], [10.72, 5.85, 9.49], [6.42, 8.88, 10.77], [3.48, 9.75, 4.89], [8.05, 4.62, 6.16], [9.06, 8.05, 8.56], [3.09, 1.39, 4.37], [2.18, 10.9, 10.26], [0.9, 2.09, 10.99], [6.95, 7.06, 5.64], [10.49, 1.94, 6.73], [6.49, 9.76, 5.15], [3.22, 4.24, 2.27], [6.89, 5.6, 9.21], [2.11, 4.86, 10.92], [5.46, 0.17, 10.23], [5.18, 3.71, 7.27], [2.77, 10.22, 2.12], [10.37, 0.53, 8.93], [2.45, 4.21, 5.18], [6.39, 8.36, 7.85], [10.93, 6.73, 1.97], [10.97, 9.33, 7.75], [0.67, 3.34, 8.61], [6.08, 1.18, 1.58], [3.13, 1.7, 1.48], [4.92, 1.13, 6.49], [6.52, 6.71, 2.96], [11.11, 9.23, 2.81], [9.59, 3.52, 11.0], [8.5, 1.17, 4.45], [8.37, 11.04, 10.27], [5.14, 4.16, 0.13], [8.83, 10.72, 6.75], [4.08, 6.83, 1.54], [1.95, 8.06, 1.04], [8.3, 5.87, 0.45], [5.36, 9.7, 2.0], [0.47, 8.44, 9.97], [11.06, 3.33, 4.76], [0.66, 10.61, 5.02], [8.84, 1.41, 1.79], [7.71, 2.08, 6.77], [9.3, 8.5, 0.01], [10.91, 10.56, 0.46], [7.35, 2.37, 9.44], [5.7, 4.35, 4.18], [8.55, 3.73, 3.73], [9.11, 6.22, 3.62], [7.14, 3.9, 1.74], [3.88, 8.67, 10.03], [0.62, 5.39, 6.87], [8.08, 10.05, 2.04], [1.69, 11.04, 7.52], [3.57, 2.36, 9.65]]}}, "density": {"method": "The volume that VASP's r²SCAN+rVV10 gave after the learned potential's quench.", "known_error": "It was 4% from the measured density (root mean square) in 45 oxide glasses and dense films.", "g_per_cm3": 9.11}, "thermal_conductivity": {"method": "Calculated by the harmonic theory of Allen and Feldman, in r²SCAN+rVV10 without spin, by our plane-wave PAW DFT code. That relaxed the cell's atoms again at its volume, to 0.003 eV/Å, and found its force constants by perturbation theory, at 500 eV and Γ. They were interpolated to 4×4×4 wavevectors, with the long-ranged forces of the Born charges. A mode's diffusivity sums its couplings to the others by the heat flux, and we gave that sum's delta function a Gaussian's standard deviation of 1 meV, which is four spacings of the lower half of the modes. The modes have Bose–Einstein statistics, and the structure is frozen at every temperature. Anharmonicity, the long free paths of sound waves, any electrons' heat and a film's interfaces are left out.", "known_error": "It usually reads low, and it failed its check on films. For about 55 bulk oxide glasses at room temperature, it gave a median 0.8 of the measured value, and 0.65 to 1.1 for eight in ten. About a quarter of those were measured as diffusivities, which we multiplied by our own heat capacities. For 19 oxide and nitride films the median was 0.8 too, but that range was 0.5 to 1.6, and it predicted the changes between one laboratory's films no better than assuming none. In–Zn and In–Ga–Zn oxides read 0.45 to 0.75, and no oxide of Hf or Zr could be checked. Other temperatures are nearly unchecked, and the cold values can be much lower still, as Si₃N₄'s was at 100 K.", "at_300_k_w_per_m_k": 0.736, "along_x_y_and_z_at_300_k_w_per_m_k": [0.743, 0.726, 0.739], "by_temperature_w_per_m_k": {"100 K": 0.404, "150 K": 0.529, "200 K": 0.622, "250 K": 0.689, "300 K": 0.736, "400 K": 0.794, "500 K": 0.826, "600 K": 0.845}}, "dielectric_response": {"method": "Perturbation theory in r²SCAN+rVV10 by our DFT code, on a shifted 2×2×2 mesh, with the ions' part from the harmonic modes at Γ. One soft mode can dominate that part in a cell.", "known_error": "These weren't themselves checked against measurements. In 356 oxide cells both constants were a median 2% above those of a method in VASP, whose static constant erred by about 25% against measured oxides. That one was 1.6 to 1.8 times too high for five of nine films with much La or Zr, and only 0.4 to 0.6 of the four highest measured constants, those of Nb₂O₅, SrTa₂O₆, LaLuO₃ and a bismuth borate.", "electronic_dielectric_constant": 4.02, "static_dielectric_constant": 18.8, "mean_born_charges_e": {"Hf": 4.74, "Lu": 3.68, "O": -2.4}}, "run_times": ["r²SCAN+rVV10 relaxation, perturbation theory with a field and Allen–Feldman sums in our DFT code (102 atoms): 1,094 s on 16 vCPUs (AMD EPYC)."]}